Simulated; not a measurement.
{"material": "amorphous SiO₂/largely crystalline HfO₂ with an oxide layer of 75% La and 25% P", "family": "dipole layers between amorphous silica and largely crystalline hafnia", "design": {"dopant": "La", "codopant": "P", "share": 25}, "added_cations_1e14_per_cm2": {"La": 5.44, "P": 1.81}, "method": "Learned potentials made this structure. NEP89 quenched the two films, and PET-MAD relaxed them, and then, with every mass set to 25 u, melted the middle of the stack at 5000 K, held it at 3200 K for 4.5 ps, cooled it to 1400 K in 9 ps and then to 100 K, and relaxed it. r²SCAN at 500 eV (PAW, Γ point, dipole correction) then relaxed it for up to 12 steps, towards 0.12 eV/Å. Atoms tagged 0 stayed where the potentials put them, and those tagged 2 moved as one body. The undoped stacks' and crystalline oxides' values were calculated beforehand in the DFT code, with the same PAW files. A threshold shift is the vacuum step of a blank, which is the same stack with a layer of HfO₂, less this stack's. In trials with P alone, no chain of bonds joined the silica to the hafnia in 3 of 16 cells. The shift of such a cell is that of two separate faces with the oxide between them, and not of a bonded gate stack.", "check_against_measurements": "This method missed its check: for six elements, differences between mean shifts were 0.32 V off, where 0.25 was allowed and predicting no change gives 0.44. That supports a large change's direction, and not its size. The other quantities are unchecked. No measured shift was compared for P.", "limits": "There is no silicon channel, gate metal or fixed charge, and the layer was put at the interface by hand. The potentials have no explicit long-range electrostatics. PET-MAD's energies favour large dipoles more than r²SCAN's do, so it probably exaggerates differences between layers. The slab's free faces can set its gap. The melt's height is fixed by an assumed volume for each oxide, which the added thickness mostly repeats.", "note": "This is one small glass. Its step scatters from glass to glass by 0.6 to 1.2 V, depending on the layer, so only the mean of many is a prediction. A state's shares are as the DFT code divides it among the atoms, and another division would give other shares.", "zero_of_the_shifts": "The blank only adds HfO₂ to HfO₂, which should shift nothing, yet its vacuum step lies 0.26 ± 0.05 V from that of the stack with no layer, for an unknown cause. So the zero of these shifts is unsure by about that much, and those from the blank were mostly more negative than the measured ones.", "threshold_shift_of_all_cells_V": {"mean": -0.515, "standard_error": 0.074, "cells": 128, "mean_from_the_stack_with_no_layer": -0.25}, "r2SCAN": {"vacuum_step_hafnia_less_silica_eV": -1.175, "slab_gap_eV": 3.957, "highest_filled_state_shares": {"Si": 0.01, "O": 0.95, "Hf": 0.03, "La": 0.02, "P": 0.0}, "lowest_empty_state_shares": {"Si": 0.0, "O": 0.4, "Hf": 0.59, "La": 0.01, "P": 0.0}, "threshold_shift_V": -0.666, "largest_force_left_eV_per_angstrom": 0.089, "dopants": {"La": {"effective_coordination_number": 5.52, "oxygen_bond_angstrom": 2.443, "share_of_its_oxygens_on_Si": 0.5, "share_of_its_oxygens_on_Hf": 0.38}, "P": {"effective_coordination_number": 3.93, "oxygen_bond_angstrom": 1.544, "share_of_its_oxygens_on_Si": 0.0, "share_of_its_oxygens_on_Hf": 0.62}}, "Si_O_Si_bridges": 41, "oxygens_on_one_Si": 13, "O_O_bonds": 0}, "structure_from_the_learned_potentials": {"cell_angstrom": [10.5, 10.5, 30.0], "elements": "Si O O O O Si Si O O O Si O Si O O Si Si O Si Si O O O O O O O Si O O Si O O O O O O O Si O Si Si O O Si O Si O O O O Si O O O O Si O O O Si O O Si O O Si O O Si Si Si O O O O Hf O O Hf Hf O O O O O Hf O O O O O Hf O O O Hf O O O O O O Hf O O Hf Hf Hf O O O O O Hf O O Hf Hf Hf O O Hf O O Hf O O O O Hf Hf O O Hf O Hf O Hf Hf O Hf Hf O O O O O La O O O O O La La O P La La O P La O O O", "tags": "1111101001001000110101010100110100111100100110101001001000011110010110111121112112111211121211222122111121221212211111122222212121221122221222221111111111111111111111", "positions_angstrom": [[10.285, 1.899, 16.519], [7.055, 8.546, 12.341], [1.968, 8.94, 15.412], [8.072, 4.862, 15.393], [0.443, 2.62, 20.546], [1.683, 9.349, 6.02], [9.364, 6.466, 9.745], [3.358, 4.165, 8.616], [4.925, 0.256, 5.778], [8.909, 7.449, 10.916], [9.61, 0.079, 6.205], [5.833, 0.377, 8.245], [6.655, 1.155, 12.429], [0.012, 7.313, 8.897], [5.95, 8.423, 5.448], [5.747, 9.278, 8.514], [7.947, 2.364, 10.089], [0.121, 0.98, 12.596], [7.364, 8.308, 6.292], [5.716, 3.861, 11.536], [2.105, 6.207, 7.864], [0.327, 4.283, 12.733], [8.967, 1.576, 6.026], [4.131, 3.498, 11.379], [4.511, 8.769, 7.569], [5.665, 9.02, 10.077], [7.072, 8.589, 7.876], [4.584, 9.181, 5.975], [6.871, 3.589, 10.365], [1.405, 2.753, 10.986], [1.116, 0.447, 8.325], [5.588, 5.451, 11.81], [8.209, 4.13, 6.717], [3.106, 8.949, 5.297], [8.255, 6.393, 13.269], [6.232, 2.764, 12.664], [2.971, 1.337, 12.556], [7.33, 1.115, 10.924], [8.014, 2.541, 6.949], [8.266, 6.064, 8.617], [8.492, 7.798, 12.446], [0.682, 6.831, 7.492], [0.907, 7.991, 6.414], [9.424, 8.749, 13.32], [5.659, 9.004, 11.696], [1.533, 2.036, 8.31], [8.751, 6.234, 14.822], [8.243, 2.182, 8.52], [1.612, 5.147, 10.322], [2.145, 10.183, 7.332], [6.48, 2.259, 6.541], [0.274, 1.418, 11.089], [10.131, 0.107, 7.762], [10.202, 5.732, 6.836], [3.682, 3.371, 14.948], [7.892, 6.78, 6.123], [8.597, 5.654, 7.067], [3.987, 2.076, 7.35], [8.492, 9.428, 5.885], [9.718, 5.009, 10.422], [3.099, 2.26, 11.31], [3.771, 6.342, 10.061], [9.488, 2.42, 10.725], [5.31, 1.259, 6.982], [0.48, 10.253, 5.326], [3.487, 1.683, 9.849], [3.064, 2.584, 8.548], [0.804, 0.331, 9.981], [4.535, 7.916, 12.08], [2.675, 5.5, 9.183], [4.173, 6.365, 11.681], [0.517, 4.337, 11.16], [1.9, 10.474, 19.171], [10.381, 6.068, 14.835], [1.981, 9.246, 22.889], [8.502, 7.496, 15.818], [7.451, 9.361, 19.151], [3.731, 0.03, 21.043], [8.979, 9.246, 22.888], [3.566, 9.176, 19.345], [1.926, 6.554, 20.587], [3.731, 8.92, 24.702], [1.737, 7.906, 18.913], [9.144, 8.183, 18.759], [6.927, 9.907, 17.166], [1.976, 1.273, 22.688], [4.085, 4.245, 19.347], [3.53, 2.581, 20.463], [3.628, 7.752, 20.724], [5.48, 3.994, 22.888], [7.261, 5.483, 21.051], [8.981, 3.998, 22.891], [5.629, 6.822, 20.559], [5.547, 8.513, 19.269], [3.73, 1.227, 24.642], [0.229, 6.479, 24.652], [3.732, 10.359, 23.171], [0.703, 4.933, 17.162], [7.23, 6.478, 24.647], [1.981, 3.998, 22.886], [5.524, 2.107, 16.328], [7.144, 0.424, 20.712], [3.889, 5.336, 21.08], [5.292, 1.407, 20.46], [0.233, 3.668, 24.701], [7.452, 7.989, 20.685], [5.48, 7.774, 24.278], [0.229, 10.361, 23.172], [0.212, 4.1, 18.946], [7.229, 3.668, 24.703], [0.218, 0.121, 21.114], [0.229, 8.922, 24.701], [8.978, 1.274, 22.691], [0.159, 5.314, 20.977], [5.095, 0.067, 16.781], [2.112, 4.96, 19.322], [0.183, 7.846, 20.913], [9.14, 1.562, 20.523], [8.964, 6.578, 20.524], [8.979, 7.774, 24.278], [8.981, 6.525, 22.694], [3.731, 6.478, 24.65], [5.479, 2.522, 24.277], [5.478, 1.273, 22.691], [0.23, 1.228, 24.644], [1.965, 1.366, 20.628], [7.228, 8.919, 24.702], [5.822, 2.99, 19.423], [5.478, 6.521, 22.694], [9.148, 0.148, 19.124], [8.98, 2.523, 24.277], [1.979, 7.775, 24.281], [0.443, 2.334, 17.909], [5.474, 5.642, 18.917], [0.23, 5.113, 23.178], [5.481, 9.244, 22.886], [3.731, 5.112, 23.176], [7.231, 1.227, 24.648], [0.228, 9.287, 19.554], [7.231, 5.11, 23.176], [1.979, 6.525, 22.697], [1.98, 2.523, 24.274], [7.231, 10.361, 23.174], [3.73, 3.669, 24.701], [7.669, 0.965, 13.66], [0.52, 2.589, 15.169], [8.715, 2.349, 16.332], [9.192, 5.542, 18.737], [2.005, 5.063, 14.51], [8.706, 3.066, 19.367], [3.046, 5.856, 12.687], [4.797, 0.425, 18.736], [5.482, 0.023, 12.309], [3.699, 8.985, 17.279], [0.158, 6.973, 17.033], [8.981, 3.13, 14.046], [3.385, 6.938, 15.731], [3.362, 8.442, 15.803], [7.371, 4.021, 17.805], [8.506, 9.779, 15.146], [3.294, 1.259, 16.254], [4.036, 2.637, 16.215], [1.724, 0.602, 14.335], [3.75, 3.51, 17.439], [10.383, 0.296, 16.108], [4.484, 9.313, 15.128]]}, "structure_after_r2SCAN": {"cell_angstrom": [10.5, 10.5, 30.0], "elements": "Si O O O O Si Si O O O Si O Si O O Si Si O Si Si O O O O O O O Si O O Si O O O O O O O Si O Si Si O O Si O Si O O O O Si O O O O Si O O O Si O O Si O O Si O O Si Si Si O O O O Hf O O Hf Hf O O O O O Hf O O O O O Hf O O O Hf O O O O O O Hf O O Hf Hf Hf O O O O O Hf O O Hf Hf Hf O O Hf O O Hf O O O O Hf Hf O O Hf O Hf O Hf Hf O Hf Hf O O O O O La O O O O O La La O P La La O P La O O O", "tags": "1111101001001000110101010100110100111100100110101001001000011110010110111121112112111211121211222122111121221212211111122222212121221122221222221111111111111111111111", "positions_angstrom": [[10.55, 1.794, 16.336], [7.071, 8.522, 12.372], [2.051, 8.68, 15.35], [8.061, 4.763, 15.269], [0.678, 2.465, 20.306], [1.683, 9.349, 6.02], [9.362, 6.466, 9.73], [3.358, 4.165, 8.616], [4.925, 0.256, 5.778], [8.86, 7.471, 10.85], [9.61, 0.079, 6.205], [5.833, 0.377, 8.245], [6.697, 1.128, 12.404], [0.012, 7.313, 8.897], [5.95, 8.423, 5.448], [5.747, 9.278, 8.514], [7.985, 2.36, 10.088], [0.127, 0.941, 12.565], [7.364, 8.308, 6.292], [5.747, 3.838, 11.532], [2.105, 6.207, 7.864], [0.342, 4.188, 12.668], [8.967, 1.576, 6.026], [4.167, 3.456, 11.352], [4.511, 8.769, 7.569], [5.692, 9.002, 10.077], [7.072, 8.589, 7.876], [4.584, 9.181, 5.975], [6.915, 3.58, 10.369], [1.457, 2.708, 10.962], [1.116, 0.447, 8.325], [5.606, 5.428, 11.782], [8.209, 4.13, 6.717], [3.106, 8.949, 5.297], [8.276, 6.332, 13.182], [6.266, 2.727, 12.641], [3.028, 1.243, 12.467], [7.402, 1.095, 10.914], [8.014, 2.541, 6.949], [8.266, 6.064, 8.617], [8.503, 7.75, 12.396], [0.682, 6.831, 7.492], [0.907, 7.991, 6.414], [9.516, 8.661, 13.22], [5.681, 8.97, 11.698], [1.533, 2.036, 8.31], [8.785, 6.121, 14.723], [8.243, 2.182, 8.52], [1.595, 5.108, 10.284], [2.145, 10.183, 7.332], [6.48, 2.259, 6.541], [0.316, 1.395, 11.071], [10.131, 0.107, 7.762], [10.202, 5.732, 6.836], [3.921, 3.216, 14.722], [7.892, 6.78, 6.123], [8.597, 5.654, 7.067], [3.987, 2.076, 7.35], [8.492, 9.428, 5.885], [9.708, 5.016, 10.412], [3.139, 2.222, 11.268], [3.762, 6.336, 10.064], [9.552, 2.438, 10.691], [5.31, 1.259, 6.982], [0.48, 10.253, 5.326], [3.519, 1.651, 9.809], [3.064, 2.584, 8.548], [0.831, 0.298, 9.969], [4.542, 7.891, 12.066], [2.675, 5.5, 9.183], [4.184, 6.331, 11.68], [0.503, 4.288, 11.103], [2.127, 10.305, 18.932], [10.397, 5.846, 14.713], [2.223, 9.088, 22.635], [8.626, 7.404, 15.703], [7.666, 9.202, 18.926], [3.96, -0.132, 20.804], [9.221, 9.088, 22.634], [3.79, 9.002, 19.144], [2.167, 6.385, 20.34], [3.973, 8.761, 24.448], [1.963, 7.729, 18.71], [9.369, 8.027, 18.544], [7.089, 9.752, 16.949], [2.218, 1.115, 22.434], [4.309, 4.062, 19.102], [3.766, 2.412, 20.226], [3.86, 7.584, 20.52], [5.722, 3.836, 22.634], [7.505, 5.321, 20.79], [9.223, 3.839, 22.637], [5.853, 6.646, 20.307], [5.768, 8.327, 19.042], [3.972, 1.068, 24.388], [0.471, 6.321, 24.398], [3.974, 10.2, 22.917], [0.991, 4.82, 16.926], [7.472, 6.319, 24.393], [2.223, 3.839, 22.632], [5.723, 1.884, 16.067], [7.373, 0.252, 20.463], [4.143, 5.17, 20.826], [5.517, 1.231, 20.204], [0.475, 3.51, 24.447], [7.676, 7.833, 20.45], [5.722, 7.615, 24.024], [0.471, 10.202, 22.918], [0.449, 3.967, 18.707], [7.471, 3.51, 24.449], [0.455, -0.03, 20.868], [0.471, 8.763, 24.447], [9.22, 1.116, 22.437], [0.389, 5.159, 20.725], [5.246, -0.136, 16.537], [2.352, 4.779, 19.105], [0.415, 7.696, 20.699], [9.377, 1.41, 20.265], [9.198, 6.433, 20.277], [9.221, 7.616, 24.024], [9.223, 6.367, 22.44], [3.973, 6.319, 24.396], [5.721, 2.364, 24.023], [5.72, 1.114, 22.437], [0.472, 1.069, 24.39], [2.19, 1.214, 20.369], [7.47, 8.761, 24.448], [6.046, 2.816, 19.184], [5.72, 6.362, 22.44], [9.383, -0.009, 18.878], [9.222, 2.364, 24.023], [2.221, 7.616, 24.028], [0.752, 2.204, 17.71], [5.698, 5.464, 18.666], [0.472, 4.954, 22.925], [5.723, 9.086, 22.632], [3.973, 4.953, 22.922], [7.473, 1.068, 24.394], [0.458, 9.126, 19.335], [7.473, 4.951, 22.922], [2.221, 6.367, 22.443], [2.222, 2.364, 24.02], [7.473, 10.202, 22.92], [3.972, 3.51, 24.448], [7.726, 0.918, 13.616], [0.775, 2.457, 14.987], [8.99, 2.284, 16.189], [9.439, 5.405, 18.483], [2.084, 4.796, 14.474], [8.956, 2.917, 19.131], [3.071, 5.78, 12.668], [5.008, 0.239, 18.496], [5.52, 0.003, 12.285], [3.888, 8.776, 17.096], [0.345, 6.881, 16.793], [9.097, 3.045, 13.943], [3.515, 6.709, 15.615], [3.482, 8.207, 15.658], [7.557, 3.925, 17.617], [8.658, 9.722, 15.033], [3.473, 1.082, 16.006], [4.251, 2.444, 15.965], [1.846, 0.338, 14.173], [3.983, 3.299, 17.208], [10.594, 0.187, 15.961], [4.542, 9.093, 14.911]]}, "run_times": ["melt and quench of 2 cells with the learned potential PET-MAD, 64 runs (166 atoms): 2,518 to 6,995 s each on 4 vCPUs (AMD EPYC, Intel Xeon).", "r²SCAN relaxation, 128 runs (166 atoms): 120 to 967 s each on 16 vCPUs (AMD EPYC, Intel Xeon).", "HSE06 single point, 4 runs (166 atoms): 465 to 1,938 s each on 16 vCPUs (AMD EPYC, Intel Xeon)."]}